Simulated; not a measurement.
{"property": "how strain changes a hop's barrier", "host": "zinc-blende BN", "formula": "BN", "defect": "an interstitial Pd", "symbol": "Pd_i", "method": "Plane-wave PAW DFT, in a supercell of 256 sites with one k-point away from Γ, Gaussian smearing of 0.01 eV and no symmetry, at 0 K and without vibrations, dispersion or spin–orbit coupling. The starts are the lowest form and the highest saddle of the lowest path for long-range travel that a search with elastic bands had found in r²SCAN, without strain and with an older build. r²SCAN relaxed the atoms to 0.005 eV/Å without strain, and to 0.01 at each strain of the series. The saddle, to twice those forces, came from a minimum-mode search that tested its curvature and order once but not its ends, and was mostly followed by relaxations across that mode and our own Newton steps along it. HSE06 and PBEsol each moved the atoms again, without strain. Each method has its own lattice and elastic constants, and its cutoff's middle is 570 eV in r²SCAN, 510 eV in HSE06 and 510 eV in PBEsol. Each relaxed cell was searched for lower electronic states. A strained one starts from the unstrained structure and magnetic order, so another form may come lower under strain. Dipoles come from the stress less the perfect supercell's, averaged over the defect's own symmetry.", "known_error": "This kind missed its check against measurements. The main methods missed five measured migration volumes, all small, by 93% of their mean size on average. Only one was in a host with a gap, germanium, where r²SCAN has the right sign but over twice the size. No saddle's anisotropy was checked. A migration volume can depend on the supercell's size, mostly in oxides and Ge. In r²SCAN a larger supercell changed 13 of 77 migration volumes by over 10% and 0.5 Å³, with a median of 19% among those. Ten of them were among the 32 in oxides, and two among the five in Ge.", "definitions": "Strain and stress are positive in tension. The conventional cell's a lies along x and its b in the plane of x and y, and tensors are listed as xx, yy, zz, yz, xz and xy. The elastic dipole is minus the formation energy's slope in the strain, with the atoms' chemical potentials fixed. The relaxation volume is that energy's slope in the pressure, where 1 Å³ is 6.24 meV/GPa. It's the crystal's change of volume at a fixed number of sites. An atom's listed neighbours are only its nearest, and may leave out bonds that are over about a tenth longer. The barrier is the saddle's energy over the lowest form's, which needn't lie beside it, and leaves out the defect's formation. The migration dipole is the saddle's less the mean over the lowest form's orientations, and a positive migration volume means that pressure raises the barrier. Under biaxial strain the crystal is a film on the named plane with a free face, and under uniaxial stress a bar along the named direction with free sides, both by linear elasticity. Slopes are for the printed orientation under each equivalent plane or direction. The series takes at each sign the one that lowers the energy most, as if the defect could turn, and does so for the form and the saddle separately, so it gives the easiest copy of this hop, which needn't be enough for long-range travel. The barrier's slopes hold only while a strain splits the lowest form's orientations by less than kT.", "notes": ["In its lowest form the added Pd has taken a site of N, and the lattice nearby has made room for the N that it ousted.", "This charge needn't be the stable one at a given Fermi level.", "The series changes the barrier by more than the margin at which the search met another saddle on this path. No such rival was strained, so at the larger strains this needn't be the barrier to travel."], "host_crystal": {"space_group": "F-43m", "a_b_c_Å": {"r²SCAN": [3.61, 3.61, 3.61], "HSE06": [3.596, 3.596, 3.596], "PBEsol": [3.606, 3.606, 3.606]}, "volume_per_atom_Å3": {"r²SCAN": 5.88, "HSE06": 5.81, "PBEsol": 5.86}, "bulk_modulus_GPa": {"r²SCAN": 390, "HSE06": 404, "PBEsol": 386}, "elastic_constants_in_r²SCAN_GPa": {"C11": 823, "C12": 174, "C44": 467}, "band_gap_eV": {"r²SCAN": 5.0, "HSE06": 5.8, "PBEsol": 4.29}, "gap_under_pressure_meV_per_GPa": {"r²SCAN": 3.3, "HSE06": 3.3, "PBEsol": 2.7}}, "lowest_form": {"charge": 0, "net_spin_μB": 0, "structure_in_r²SCAN": {"point_group_within_0.04_Å": "m", "in_words": "One Pd has 4 B at 1.91 to 1.92 Å and 1 N at 2.13 Å, and lies 0.29 Å from a site of N, which in the perfect crystal has 4 neighbours at a mean 1.56 Å. One N has 1 N at 1.32 Å and 2 B at 1.44 Å, and lies 0.62 Å from a site of N, which in the perfect crystal has 4 neighbours at a mean 1.56 Å. One N lies between the sites, with 1 N at 1.32 Å and 2 B at 1.36 Å. The host's other largest moves are B by 0.65 Å and B by 0.30 Å.", "nearest_atoms_Å": ["N -0.37 -0.63 -0.37", "N -0.70 0.60 -0.70", "Pd 1.07 0.03 1.07", "B -1.60 1.05 -1.60", "B 0.10 1.37 0.10", "B -1.45 -1.18 0.43", "B 0.43 -1.18 -1.45", "B 2.31 -1.16 0.22", "B 0.22 -1.16 2.31", "B 2.27 0.92 2.27"]}, "Bader_charges_and_volumes_in_r²SCAN": "Pd -0.62 e and 13.5 Å³; N -1.43 e and 7.6 Å³; N -1.62 e and 7.8 Å³; the perfect host's B +2.26 e and 1.5 Å³; the perfect host's N -2.26 e and 10.3 Å³", "elastic_dipole_eV": {"r²SCAN": [46.7, 73.1, 46.7, -9.5, 5.0, -9.5], "HSE06": [47.0, 72.7, 47.0, -9.9, 6.0, -9.9], "PBEsol": [45.0, 69.5, 45.0, -9.1, 5.3, -9.1]}, "relaxation_volume_Å3": {"r²SCAN": 22.8, "HSE06": 22.0, "PBEsol": 22.1}}, "saddle": {"charge": 0, "net_spin_μB": 0, "structure_in_r²SCAN": {"point_group_within_0.04_Å": "1", "in_words": "One Pd has 1 B at 1.75 Å and 4 N at 1.90 to 2.10 Å, and lies on a site of B, which in the perfect crystal has 4 neighbours at a mean 1.56 Å. One B lies between the sites, with 2 N at 1.45 to 1.53 Å, 1 B at 1.74 Å and 1 Pd at 1.75 Å. One B has 3 N at 1.43 to 1.51 Å and 1 B at 1.74 Å, and lies 0.44 Å from a site of B, which in the perfect crystal has 4 neighbours at a mean 1.56 Å. The host's other largest moves are N by 0.42 Å, N by 0.42 Å, N by 0.41 Å and N by 0.40 Å.", "nearest_atoms_Å": ["B 0.46 -0.23 0.36", "B 0.71 0.25 -1.30", "Pd -1.17 -0.01 0.94", "N 1.75 0.97 -1.95", "N 1.71 -0.91 0.09", "N 0.13 1.12 -0.27", "N -0.15 -0.84 -1.90", "N 0.11 -1.09 2.01", "N -2.20 1.17 2.02", "N -2.20 -1.09 -0.26"]}, "Bader_charges_and_volumes_in_r²SCAN": "Pd +0.07 e and 11.9 Å³; B +1.81 e and 2.3 Å³; B +2.26 e and 1.5 Å³", "elastic_dipole_eV": {"r²SCAN": [56.1, 49.9, 55.5, -3.7, 3.0, -0.3], "HSE06": [55.3, 51.8, 59.5, -9.8, 2.1, -1.0], "PBEsol": [53.5, 49.1, 55.1, -8.0, 3.4, -1.3]}, "relaxation_volume_Å3": {"r²SCAN": 22.1, "HSE06": 22.0, "PBEsol": 21.8}}, "hop": {"largest_moves_between_its_ends": "B by (0.5, -1.2, -1.2) Å and Pd by (1.0, -0.1, -0.1) Å", "barrier_eV": {"r²SCAN": 2.32, "HSE06": 2.27, "PBEsol": 2.11}, "migration_dipole_eV": {"r²SCAN": [0.6, -5.6, 0.0, -3.7, 3.0, -0.3], "HSE06": [-0.2, -3.7, 4.0, -9.8, 2.1, -1.0], "PBEsol": [0.4, -4.1, 1.9, -8.0, 3.4, -1.3]}, "migration_volume_Å3": {"r²SCAN": -0.7, "HSE06": 0.0, "PBEsol": -0.3}, "slopes_of_the_barrier": {"meV_per_%_of_biaxial_strain": {"(0 0 1)": {"r²SCAN": 50, "HSE06": 57, "PBEsol": 46}, "(0 1 0)": {"r²SCAN": -30, "HSE06": -54, "PBEsol": -42}, "(1 0 0)": {"r²SCAN": 58, "HSE06": -3, "PBEsol": 23}}, "meV_per_%_of_strain_under_uniaxial_stress": {"[1 1 0]": {"r²SCAN": 27, "HSE06": 39, "PBEsol": 36}, "[1 -1 0]": {"r²SCAN": 22, "HSE06": 19, "PBEsol": 10}, "[1 0 -1]": {"r²SCAN": 15, "HSE06": -7, "PBEsol": 12}, "[0 1 1]": {"r²SCAN": 66, "HSE06": 95, "PBEsol": 91}, "[0 1 -1]": {"r²SCAN": -7, "HSE06": -98, "PBEsol": -67}, "[1 0 1]": {"r²SCAN": -45, "HSE06": -48, "PBEsol": -54}}}, "classical_rates_with_an_assumed_prefactor_of_1e13_per_s": {"at_400_°C": {"log10_of_hops_per_s": {"r²SCAN": -4.4, "HSE06": -4.0, "PBEsol": -2.8}, "factor_at_1_GPa_of_pressure": {"r²SCAN": 1.1, "HSE06": 1.0, "PBEsol": 1.0}, "range_of_the_methods_in_decades": 1.5}}}, "agreement_of_the_methods": "Each of the defect's volumes and slopes has 3 methods. Of the 12 that aren't close to zero, they differ on the sign of 3 (the migration volume, the biaxial slope for the barrier on (1 0 0) and the uniaxial slope for the barrier on [1 0 -1]), and their range is a median 38% of the largest size.", "series_in_r²SCAN": {"hydrostatic_pressure": {"volume_change_%": [-1.5, 0.0, 1.5], "pressure_GPa": [6.04, 0.0, -5.69], "lowest_form": {"change_in_formation_energy_meV": [844, 0, -821], "mean_distance_from_Pd_to_its_4_nearest_B_Å": [1.908, 1.916, 1.924]}, "saddle": {"change_in_formation_energy_meV": [824, 0, -794], "mean_distance_from_Pd_to_its_1_nearest_B_Å": [1.744, 1.745, 1.748]}, "barrier_eV": [2.3, 2.32, 2.348]}, "biaxial_strain_on_(0 0 1)_unless_another_is_named": {"strain_%": [-2.0, -1.0, 0.0, 1.0, 2.0], "stress_GPa": [-19.91, -9.59, 0.0, 8.9, 17.17], "volume_change_per_unit_strain": 1.58, "lowest_form": {"plane": ["(0 1 0)", "(0 1 0)", null, "(0 0 1)", "(0 0 1)"], "change_in_formation_energy_meV": [1266, 629, 0, -991, -1964], "mean_distance_from_Pd_to_its_4_nearest_B_Å": [1.9, 1.908, 1.916, 1.924, 1.933]}, "saddle": {"plane": ["(1 0 0)", "(1 0 0)", null, "(0 1 0)", "(0 1 0)"], "change_in_formation_energy_meV": [1751, 860, 0, -890, -1749], "mean_distance_from_Pd_to_its_1_nearest_B_Å": [1.771, 1.765, 1.745, 1.751, 1.758]}, "barrier_eV": [2.806, 2.551, 2.32, 2.422, 2.536]}, "uniaxial_stress_along_[1 1 0]_unless_another_is_named": {"strain_%": [-1.0, 0.0, 1.0], "stress_GPa": [-9.6, 0.0, 8.99], "volume_change_per_unit_strain": 0.79, "lowest_form": {"direction": ["[1 0 -1]", null, "[1 -1 0]"], "change_in_formation_energy_meV": [263, 0, -591], "mean_distance_from_Pd_to_its_4_nearest_B_Å": [1.913, 1.916, 1.921]}, "saddle": {"direction": ["[0 1 1]", null, "[1 0 1]"], "change_in_formation_energy_meV": [378, 0, -484], "mean_distance_from_Pd_to_its_1_nearest_B_Å": [1.741, 1.745, 1.748]}, "barrier_eV": [2.435, 2.32, 2.427]}}, "run_times": ["r²SCAN relaxation and search for lower states of the perfect supercell, in the DFT code (256 atoms): 100 s on 8 vCPUs (AMD EPYC).", "r²SCAN relaxation and search for lower states, in the DFT code (257 atoms): 266 s on 8 vCPUs (AMD EPYC 9755).", "r²SCAN relaxations and searches for lower states under strain of the perfect supercell, in the DFT code, 8 runs (256 atoms): 153 to 431 s each on 8 vCPUs (AMD EPYC).", "r²SCAN relaxations and searches for lower states under strain, in the DFT code (257 atoms): 1,735 s on 8 vCPUs (AMD EPYC 9755).", "r²SCAN saddle search and search for lower states, in the DFT code (257 atoms): 1,094 s on 8 vCPUs (AMD EPYC 9755).", "r²SCAN saddle searches and searches for lower states under strain, in the DFT code (257 atoms): 2,995 s on 8 vCPUs (AMD EPYC 9755).", "HSE06 relaxation and search for lower states of the perfect supercell, in the DFT code (256 atoms): 29 s on one H200.", "HSE06 relaxation and search for lower states, in the DFT code (257 atoms): 33 s on one H100.", "HSE06 saddle search and search for lower states, in the DFT code (257 atoms): 137 s on one H100.", "PBEsol relaxation and search for lower states of the perfect supercell, in the DFT code (256 atoms): 63 s on 8 vCPUs (AMD EPYC).", "PBEsol relaxation and search for lower states, in the DFT code (257 atoms): 108 s on 8 vCPUs (AMD EPYC 9755).", "PBEsol saddle search and search for lower states, in the DFT code (257 atoms): 568 s on 8 vCPUs (AMD EPYC 9755)."]}